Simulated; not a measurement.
{"formula": "Ge7Si9", "space_group": "P1", "property": "refractive index and optical absorption", "method": {"name": "r²SCAN by independent particles, moved to HSE06's gap, without excitons, local fields, phonons or spin–orbit coupling", "program": "dft", "known_error": "In our tests on 54 crystals with direct gaps over 1.2 eV, it missed the refractive index measured below the gap by 3% on average, while Abbe numbers were about a quarter too high, and absorption near the edge was often only half the measured."}, "notes": ["The onsets share the error of HSE06's gap. In our tests on 150 semiconductors to which it gave 1 to 4 eV, HSE06 missed the measured gap by 0.3 eV on average, and was up to about 1 eV too narrow in ionic ones."], "caution": "Some of these results are doubtful; see the notes after them.", "values": {"refractive_index_at_long_wavelengths": 3.49, "electronic_permittivity": 12.2, "refractive_index_at_589_nm": 4.09, "refractive_index_at_589_nm_by_polarisation": {"at 19° from c": 4.08, "at 19° from b": 4.09, "at 3° from a": 4.11}, "birefringence_at_long_wavelengths": 0.004, "birefringence_at_589_nm": 0.03, "abbe_number": null, "onset_of_direct_absorption_at_1_per_μm_eV": 2.32, "onset_above_band_gap_eV": 1.3, "onset_of_direct_absorption_at_10_per_μm_eV": 2.71, "direct_absorption_at_589_nm_per_μm": 0.42, "efficiency_of_an_ideal_solar_cell_0.5_μm_thick_by_direct_absorption_percent": 8.3}, "structure": {"cell": {"a": 7.827, "b": 7.831, "c": 11.07, "alpha": 90, "beta": 89.99, "gamma": 90}, "sites": [["Ge", "1a", 0, 0, 0], ["Ge", "1a", 0.0003, 0.4942, 0.4994], ["Ge", "1a", 0.2482, 0.494, 0.1236], ["Ge", "1a", 0.2503, 0.7521, 0.2481], ["Ge", "1a", 0.252, 0.4981, 0.6296], ["Ge", "1a", 0.4953, 0.2483, 0.3771], ["Ge", "1a", 0.4953, 0.7504, 0.8791], ["Ge", "1a", 0.4992, 0.7494, 0.3796], ["Ge", "1a", 0.7463, 0.4941, 0.627], ["Ge", "1a", 0.748, 0.7494, 0.2465], ["Ge", "1a", 0.75, 0.0039, 0.6256], ["Ge", "1a", 0.7519, 0.2483, 0.249], ["Ge", "1a", 0.7519, 0.7495, 0.7528], ["Ge", "1a", 0.9991, 0.7532, 0.3768], ["Si", "1a", 0.0028, 0.0035, 0.502], ["Si", "1a", 0.0027, 0.2447, 0.3744], ["Si", "1a", 0.0027, 0.7469, 0.8764], ["Si", "1a", 0.2466, 0.2457, 0.2506], ["Si", "1a", 0.2465, 0.752, 0.7517], ["Si", "1a", 0.2483, 0.0001, 0.6282], ["Si", "1a", 0.2499, 0.246, 0.7538], ["Si", "1a", 0.2518, 0.0035, 0.1251], ["Si", "1a", 0.4957, 0, 0.5045], ["Si", "1a", 0.4984, 0.0037, 0.0024], ["Si", "1a", 0.498, 0.4978, 0.5021], ["Si", "1a", 0.4991, 0.2478, 0.8766], ["Si", "1a", 0.5008, 0.4945, 1.0001], ["Si", "1a", 0.7465, 0, 0.1228], ["Si", "1a", 0.7483, 0.2483, 0.7551], ["Si", "1a", 0.7499, 0.4978, 0.1213], ["Si", "1a", 0.9975, 0.498, 0.9975], ["Si", "1a", 0.9992, 0.2511, 0.8742]], "relaxed_in": "r²SCAN", "starting_structure": "a calculated one from the Open Quantum Materials Database"}, "ground_state": {"method": "r²SCAN", "program": "dft", "energy_above_hull_meV_per_atom": 9, "magnetic_order": "none"}, "notes_on_the_results": {"notes": ["Every transition is moved up by 0.34 eV, which makes the least direct gap 1.07 eV, as in HSE06. The band gap in HSE06 is 1.02 eV, and without phonons nothing is absorbed between the two.", "The transition across r²SCAN's least direct gap, at Γ, is weak: its Kane energy 2|p|²/m is 0.03 eV, as a mean over polarisations. That is summed over the 3 transitions within about 0.03 eV of the lowest. The first transition at that point whose mean Kane energy is 1 eV or more lies 1.32 eV higher.", "Direct absorption that is under 1 per μm, but can still matter in a thick piece, begins at the least direct gap of 1.07 eV.", "Some polarisation reaches 1 per μm at 2.27 eV, and at 2.39 eV all of them do, a spread of 0.11 eV. The first polarisation lies at 19° from a and the last at 39° from c, 85° apart.", "Up to 8 eV, the mean ε₂, smoothed by 0.1 eV, has a peak of 39 at 4.4 eV.", "Light of 589 nm lies above the direct gap, so the index there is the real part of a complex one, which we haven't tested and which can change fast with the wavelength. The mean index rises by 0.7515 from 656 to 486 nm, for an Abbe number of 4.1, which doesn't count, since the crystal absorbs at or near those wavelengths.", "Sunlight (AM1.5G) offers 47.0 mA/cm² above the band gap of 1.02 eV, of which a film 500 nm thick on a mirror, with no reflection at its front, absorbs 12.9 by direct transitions. With only the radiative loss of a perfect absorber with that gap, a film's efficiency would be 8.3%.", "The remaining notes are on the crystal's structure and ground state.", "At its size, the gap in r²SCAN is typically 20 to 40% too narrow, by our tests, and can be under half the real one."]}, "run_times": {"this_property": ["HSE06 single point with band energies (32 atoms, 18 k-points, bands at 5 k-points): 57 s on 32 vCPUs (AMD EPYC).", "r²SCAN single point with independent-particle optics (32 atoms, 60 k-points, 262 bands, k·p interpolation between the k-points): 2.4 min on 16 vCPUs (AMD EPYC).", "r²SCAN single point with independent-particle optics (32 atoms, 60 k-points, 1 k-point for the optics, 45 empty bands): 60 s on 16 vCPUs (AMD EPYC).", "Together these used 84 vCPU-minutes."]}}